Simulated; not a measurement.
{"formula": "Y2FeRuO7", "space_group": "Imma", "property": "orbital make-up of the electronic states", "method": {"name": "r²SCAN+U (U = 2.5 eV on Fe), with Löwdin's projections of the states", "program": "our DFT code", "known_error": "In our tests on eleven compounds of Cr to Ni, VASP's U, which acts on other orbitals than our DFT code's, gave the d states 1 to 9 points more of the valence edge, in one made the lowest empty state another band's, and moved the d states' centre up by up to 0.4 eV and the anion's p down by up to 0.6 in the five where those were compared, while another choice of orbitals often changes a share by 10 to 60% of itself."}, "notes": ["Our DFT code projects the states on free atoms' orbitals, made orthogonal by Löwdin's method, and our own script averages over energy, so counts and shares are approximate.", "A shell's centre is the mean energy of the middle 80% of its filled states, over all its element's atoms, and its marks are the means around their 10% and 90% points. Its count includes its share of the bonds, so a formally empty shell has one too.", "What a shell has below the lowest energy that is counted, as in the 2s bands of N, O and F, is left out, so its count can be short.", "Energies are from the Fermi level, and states are counted down to −12 eV. A shell may have gaps between its marks, so its centre is a mean and needn't be a level. Weight in a distant band can pull a mark far out, and the centre too.", "The U lowers the filled states of the shell that it acts on and raises the empty ones, so these figures depend on its size.", "Densities of states are of both spins, and are converged to about 5%, except beside narrow peaks and in dips. Those at the Fermi level are averaged over about 0.1 eV, so beside a steep edge they take in its tail.", "The rest of the states lies in shells that aren't named, such as most elements' outer s, or in no orbital, as between the atoms. Most metals' empty p shells aren't projected on, so their neighbours' counts and shares take in part of that weight.", "The d shell of Y is wide enough to take in part of the neighbours' states, so its weight in the filled states and at the Fermi level can be too high.", "The remaining notes are on the crystal's structure and ground state.", "r²SCAN+U can choose the wrong magnetic order, or give one to a crystal that really has none."], "caution": "The crystal's structure or ground state is in some doubt; see the notes after the results.", "values": {"filled_shells": {"Y 4d": {"electrons_per_atom": 1.1, "centre_eV": -4.16, "lower_mark_eV": -6.2, "upper_mark_eV": -2.2}, "Fe 3d": {"electrons_per_atom": 5.6, "centre_eV": -6.45, "lower_mark_eV": -7.7, "upper_mark_eV": -2.7}, "Ru 4d": {"electrons_per_atom": 5.5, "centre_eV": -4.87, "lower_mark_eV": -7.3, "upper_mark_eV": -1.3}, "O 2p": {"electrons_per_atom": 5.0, "centre_eV": -3.69, "lower_mark_eV": -6.4, "upper_mark_eV": -1.7}}, "states_at_the_fermi_level_per_eV_per_atom": 0.008, "mean_states_per_eV_per_atom_in_ranges_from_the_fermi_level": {"−1.5 to 0 eV": 0.23, "−0.3 to 0 eV": 0.013, "0 to 0.3 eV": 0.038, "0 to 1.5 eV": 0.19}, "shares_at_the_fermi_level_percent": {"Ru 4d": 51, "O 2p": 37, "Fe 3d": 5, "Y 4d": 2, "the rest": 5}, "states_at_the_fermi_level_per_eV_per_atom_of_its_element": {"Y 4d": 0.001, "Fe 3d": 0.004, "Ru 4d": 0.045, "O 2p": 0.005}}, "structure": {"cell": {"a": 7.118, "b": 7.208, "c": 10.143}, "sites": [["Y", "4a", 0, 0, 0], ["Y", "4c", 0.25, 0.25, 0.25], ["Fe", "4d", 0.25, 0.25, 0.75], ["Ru", "4b", 0, 0, 0.5], ["O", "4e", 0, 0.25, 0.1264], ["O", "4e", 0, 0.25, 0.4199], ["O", "4e", 0, 0.25, 0.84], ["O", "16j", 0.2019, 0.0368, 0.625]], "relaxed_in": "r²SCAN+U (U = 2.5 eV on Fe)", "starting_structure": "a guess, made by putting other elements into another crystal's structure, and relaxing or resizing it with learned potentials"}, "ground_state": {"method": "r²SCAN+U", "program": "our DFT code", "energy_above_hull_meV_per_atom": 0, "magnetic_order": "ferrimagnetic"}, "notes_on_the_results": {"notes": ["Within 1.5 eV of the Fermi level the density of states, per eV and atom and averaged over about 0.1 eV, is highest (0.48) at the lower end of that range. Within 1.5 eV of the Fermi level it is lowest (0.007) at −0.05 eV.", "The remaining notes are on the crystal's structure and ground state.", "The electrons with a U may settle in several states, and this is the lowest that a search found in this cell.", "The crystal comes out as a metal with its U, which suits insulators: a U favours moments, and an order of charges or orbitals that would open a gap can be missed.", "The ground state leaves out spin–orbit coupling, which is strong on Ru, and can change or remove the moments, and with them the order and any gap."]}, "run_times": {"this_property": ["Our DFT code, r²SCAN+U single point with density of states (22 atoms, 7×7×7 k-mesh, 13×13×13 k-mesh for the density of states, spin-polarised): 3.5 min on 16 vCPUs (AMD EPYC)."]}}